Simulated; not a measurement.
{"formula": "LiTlGa2Cl8", "space_group": "R-3", "property": "refractive index and optical absorption", "method": {"name": "r²SCAN+rVV10 by independent particles, moved to HSE06's gap, without excitons, local fields, phonons or spin–orbit coupling", "program": "dft", "known_error": "In our tests on 54 crystals with direct gaps over 1.2 eV, it missed the refractive index measured below the gap by 3% on average, while Abbe numbers were about a quarter too high, and absorption near the edge was often only half the measured."}, "notes": ["If p, d or f levels of Tl form a band edge, spin–orbit coupling mixes them, which can shrink the spread between polarisations.", "The onsets share the error of HSE06's gap. In our tests on ten halides of Tl or Pb, HSE06 without spin–orbit coupling missed the measured gap by 0.3 eV on average, either way.", "In our tests on five halides of Tl or Pb, HSE06's gap with the coupling was 0.4 to 1.0 eV narrower than the measured one.", "The remaining notes are on the crystal's structure and ground state.", "Without spin–orbit coupling, the gap in r²SCAN+rVV10 of a halide of Tl or Pb is typically about 10% too narrow.", "With spin–orbit coupling a gap in r²SCAN+rVV10 is usually too narrow, so it needn't be nearer the real one than the gap without."], "caution": "Some of these results are doubtful; see the notes after them.", "structure": {"cell": {"a": 6.198, "c": 26.451}, "sites": [["Li", "3a", 0, 0, 0], ["Tl", "3b", 0, 0, 0.5], ["Ga", "6c", 0, 0, 0.2518], ["Cl", "6c", 0, 0, 0.1693], ["Cl", "18f", -0.0067, 0.3333, 0.7237]], "relaxed_in": "r²SCAN+rVV10", "starting_structure": "a calculated one from the Alexandria database"}, "values": {"refractive_index_at_long_wavelengths": 1.81, "electronic_permittivity": 3.27, "refractive_index_at_589_nm": 1.84, "refractive_index_at_589_nm_by_polarisation": {"across c": 1.84, "along c": 1.83}, "birefringence_at_long_wavelengths": 0.015, "birefringence_at_589_nm": 0.017, "abbe_number": 38, "onset_of_direct_absorption_at_1_per_μm_eV": 6.25, "onset_above_band_gap_eV": 0.04, "onset_of_direct_absorption_at_10_per_μm_eV": 6.39, "direct_absorption_at_589_nm_per_μm": 0, "efficiency_of_an_ideal_solar_cell_0.5_μm_thick_by_direct_absorption_percent": 0.0}, "ground_state": {"method": "r²SCAN+rVV10", "program": "dft", "energy_above_hull_meV_per_atom": 0, "magnetic_order": "none"}, "notes_on_the_results": {"notes": ["Every transition is moved up by 0.91 eV, which makes the least direct gap 6.25 eV, as in HSE06. The band gap in HSE06 is 6.21 eV, and without phonons nothing is absorbed between the two.", "The transition across r²SCAN+rVV10's least direct gap, at Γ, is allowed: its Kane energy 2|p|²/m is 3.79 eV, as a mean over polarisations (5.7 across c and 0.00 along c). That is summed over the 2 transitions within about 0.03 eV of the lowest. Another strong transition lies only 0.12 eV higher, and isn't counted.", "Some polarisation reaches 1 per μm at 6.25 eV, and at 6.34 eV all of them do, a spread of 0.09 eV. By axis, it is first reached at 6.25 eV across c and 6.34 eV along c.", "Up to 13 eV, the mean ε₂, smoothed by 0.1 eV, has peaks of 5.2 at 7.4 eV, 6.6 at 9.6 eV and 4.2 at 12.3 eV.", "Spin–orbit coupling, which is left out, narrows the least direct gap by 0.32 eV, and may move the onsets by as much."]}, "run_times": {"this_property": ["HSE06 single point with band energies (12 atoms, 25 k-points, bands at 4 k-points): 21 s on 16 vCPUs (Intel Xeon).", "r²SCAN+rVV10 single point with independent-particle optics (12 atoms, 81 k-points, 103 bands, k·p interpolation between the k-points): 69 s on 4 vCPUs (Intel Xeon).", "r²SCAN+rVV10 single point with independent-particle optics (12 atoms, 81 k-points, 1 k-point for the optics, 31 empty bands): 44 s on 4 vCPUs (Intel Xeon).", "Together these used 13 vCPU-minutes."]}}